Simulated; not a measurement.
{"formula": "Fe3CoPt4", "space_group": "Pmma", "property": "electric field gradients and quadrupole couplings", "method": {"name": "r²SCAN", "program": "dft", "known_error": "These runs use the DFT code's usual PAW data, as the ground state did."}, "notes": ["The gradients are for atoms at rest. Vzz is the tensor's principal value of largest size. A coupling is the size of eQVzz/h, for the isotope's tabulated quadrupole moment Q (Stone, IAEA, INDC(NDS)-0833, 2021). A site's number counts its element's sites in the structure's order.", "Spin–orbit coupling is left out, which can move the gradients at and beside Pt. In our tests it moved some heavy elements' by next to nothing, and Bi's in Bi₂Se₃ by over half.", "The gradients are those of the magnetic state, whose order, uneven filling of the orbitals or slight distortion can give a site a gradient or an asymmetry that the structure's symmetry forbids. Where it makes a site's atoms differ, the largest is given. An NQR line leaves out the hyperfine field of that order, which would split it.", "The remaining notes are on the crystal's structure and ground state.", "r²SCAN puts the magnetic metals Cr, Fe and Co too low in energy beside many of their compounds, so one that has been made can seem unstable, most of all where that element is among its competing phases.", "r²SCAN can give a metal moments that are too large, or that the real one lacks, and can choose the wrong order."], "caution": "Some of these results are doubtful; see the notes after them.", "structure": {"cell": {"a": 8.758, "b": 5.452, "c": 4.615}, "sites": [["Fe", "2a", 0, 0, 0], ["Fe", "2e", 0.25, 0, 0.3516], ["Fe", "2f", 0.25, 0.5, 0.342], ["Co", "2b", 0, 0.5, 0], ["Pt", "4h", 0, 0.2512, 0.5], ["Pt", "4k", 0.25, 0.2512, 0.8588]], "relaxed_in": "r²SCAN", "starting_structure": "a calculated one from the Alexandria database"}, "values": {"sites": {"Fe1": {"Vzz_1e21_V_per_m2": -2.61, "asymmetry": 0.58}, "Fe2": {"Vzz_1e21_V_per_m2": -2.27, "asymmetry": 0.24}, "Fe3": {"Vzz_1e21_V_per_m2": -1.98, "asymmetry": 0.68}, "Co": {"Vzz_1e21_V_per_m2": -3.83, "asymmetry": 0.32, "isotope": "59Co", "quadrupole_coupling_size_MHz": 38.8, "highest_NQR_line_MHz": 8.24}, "Pt1": {"Vzz_1e21_V_per_m2": 8.5, "asymmetry": 0.47, "Vzz_axis": "at 44° to its shortest bond (to Co)"}, "Pt2": {"Vzz_1e21_V_per_m2": 3.85, "asymmetry": 0.93, "Vzz_axis": "along c"}}}, "ground_state": {"method": "r²SCAN", "program": "dft", "energy_above_hull_meV_per_atom": 23, "magnetic_order": "ferromagnetic"}, "notes_on_the_results": {"notes": ["At Pt1, a coarser mesh of k-points changes the gradient by 5%.", "At Pt2, a coarser mesh of k-points changes the gradient by 15%.", "By Löwdin's projections in the DFT code, Pt1's d orbitals hold 9.07 electrons, and dxy + dx²−y² − (dxz + dyz)/2 − dz² is −0.04, with z along the axis of Vzz; Pt2's d orbitals hold 9.05 electrons, and dxy + dx²−y² − (dxz + dyz)/2 − dz² is −0.02, with z along the axis of Vzz. These counts move charge from anions to cations, so they compare only between sites with like neighbours, and to about 0.03 electron. A positive imbalance makes Vzz more positive, but uneven p orbitals, which aren't counted, often outweigh it.", "The gradient at Pt1 and Pt2 is what is left of large parts that cancel.", "At Fe1, Fe2, Fe3 and Co, a coarser mesh of k-points may change the gradient by up to a quarter, or by 0.04 × 10²¹ V/m² where it is small.", "We haven't compared a gradient at Pt1 and Pt2 with measurement, so the known error doesn't cover it.", "Where the asymmetry is near 1, Vzz's sign and axis say little."]}, "run_times": {"this_property": ["r²SCAN single point with electric field gradients (16 atoms, 900 k-points, spin-polarised): 4.2 min on 16 vCPUs (Intel Xeon).", "r²SCAN single point with electric field gradients on a coarser k-mesh as a check (16 atoms, 432 k-points, spin-polarised): 2.5 min on 16 vCPUs (Intel Xeon).", "r²SCAN single point (16 atoms, 448 k-points, spin-polarised): 91 s on 16 vCPUs (AMD EPYC).", "Together these used 2.2 vCPU-hours."]}}